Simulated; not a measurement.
{"material": "amorphous La₄₀Al₃₈Ge₂₂ oxide", "nominal_atomic_percent": {"Al": 14.56, "Ge": 8.43, "La": 15.33, "O": 61.69}, "how_its_cells_were_made": "The learned potential PET-MAD-S 1.6 cooled 6 melts of about 100 atoms (starting temperature 3500 to 4400 K) at 77 to 96 K/ps, with its pressure corrected to DFT's, to 45% of their starting temperature, and then to 300 K in a few ps. VASP, in r²SCAN+rVV10 without spin, then relaxed each glass's atoms and volume at 0 K. Springs kept the hot anions from pairing. So fast a quench leaves more disorder than a real glass has, and the composition may really crystallise or unmix.", "cell": "Number 5 of 6. One cell's values scatter about the glass's.", "atoms_in_the_cell": {"Al": 14, "Ge": 8, "La": 16, "O": 61}, "structure": {"method": "A learned potential's quench, last relaxed in r²SCAN+rVV10 by our DFT code.", "cubic_cell_side_angstrom": 11.137, "positions_angstrom": {"Al": [[6.2, 9.74, 8.15], [4.01, 9.94, 6.53], [9.45, 8.92, 0.97], [7.19, 7.77, 6.0], [6.27, 6.15, 3.53], [2.05, 10.77, 1.25], [5.28, 5.46, 6.14], [2.14, 3.01, 5.51], [1.08, 3.64, 8.31], [4.69, 7.46, 8.44], [5.18, 3.61, 1.28], [1.1, 8.0, 0.42], [0.13, 5.42, 1.21], [11.01, 6.36, 9.35]], "Ge": [[2.84, 8.77, 3.58], [3.74, 1.26, 10.96], [10.15, 0.23, 2.3], [6.17, 4.64, 9.58], [10.33, 2.05, 6.44], [6.86, 8.74, 2.74], [8.08, 2.44, 1.23], [5.99, 3.38, 4.33]], "La": [[4.42, 1.89, 7.45], [6.98, 11.01, 10.83], [2.0, 6.75, 6.55], [8.24, 5.99, 0.28], [4.69, 0.6, 3.46], [2.15, 9.63, 9.07], [3.03, 4.94, 10.26], [9.74, 9.16, 8.26], [10.98, 1.47, 10.36], [8.89, 4.98, 7.06], [2.84, 5.39, 2.99], [1.14, 10.81, 5.49], [4.66, 7.82, 0.4], [8.1, 0.06, 5.15], [10.25, 7.77, 3.98], [9.97, 4.03, 3.59]], "O": [[0.53, 0.63, 1.51], [4.82, 5.84, 4.47], [4.84, 3.74, 8.92], [4.2, 6.06, 7.32], [3.26, 7.23, 9.63], [6.59, 10.21, 3.76], [5.45, 3.7, 5.99], [0.52, 7.91, 9.88], [3.69, 9.72, 4.84], [6.52, 6.94, 1.96], [6.15, 9.5, 1.28], [5.74, 6.37, 9.69], [2.18, 0.54, 10.6], [7.68, 10.44, 8.69], [2.37, 9.2, 0.43], [9.08, 1.63, 2.63], [9.26, 10.67, 0.94], [4.94, 0.89, 9.76], [10.02, 6.14, 2.25], [6.38, 2.01, 1.5], [0.78, 4.19, 2.26], [1.04, 5.41, 8.36], [9.76, 6.76, 8.21], [4.26, 5.25, 1.14], [10.24, 10.6, 3.87], [0.72, 8.94, 6.79], [6.47, 1.72, 4.55], [11.06, 8.63, 1.52], [7.8, 4.58, 9.05], [0.0, 10.71, 9.26], [8.72, 8.22, 10.73], [6.97, 6.02, 6.27], [10.07, 5.8, 5.14], [3.54, 8.5, 7.36], [10.53, 5.43, 10.74], [8.82, 3.97, 1.49], [1.66, 7.65, 4.25], [1.61, 6.39, 0.92], [7.14, 4.58, 3.72], [8.57, 8.85, 5.97], [3.88, 7.82, 2.64], [8.59, 8.62, 2.49], [4.74, 3.35, 3.05], [10.63, 2.95, 7.92], [2.09, 4.69, 5.1], [10.14, 0.34, 6.6], [2.32, 3.02, 7.28], [8.55, 1.74, 10.85], [6.8, 7.68, 4.28], [6.45, 4.22, 0.16], [0.52, 2.23, 5.26], [5.52, 10.8, 6.88], [3.27, 1.74, 5.03], [6.15, 8.2, 7.33], [3.76, 0.33, 1.35], [2.83, 11.09, 7.2], [2.06, 10.24, 3.0], [3.83, 2.89, 0.37], [5.19, 9.15, 9.48], [8.95, 2.77, 5.68], [1.41, 3.2, 9.93]]}}, "density": {"method": "The volume that VASP's r²SCAN+rVV10 gave after the learned potential's quench.", "known_error": "It was 4% from the measured density (root mean square) in 45 oxide glasses and dense films.", "g_per_cm3": 5.0}, "thermal_conductivity": {"method": "Calculated by the harmonic theory of Allen and Feldman, in r²SCAN+rVV10 without spin, by our plane-wave PAW DFT code. That relaxed the cell's atoms again at its volume, to 0.003 eV/Å, and found its force constants by perturbation theory, at 500 eV and Γ. They were interpolated to 4×4×4 wavevectors, with the long-ranged forces of the Born charges. A mode's diffusivity sums its couplings to the others by the heat flux, and we gave that sum's delta function a Gaussian's standard deviation of 1.1 meV, which is four spacings of the lower half of the modes. The modes have Bose–Einstein statistics, and the structure is frozen at every temperature. Anharmonicity, the long free paths of sound waves, any electrons' heat and a film's interfaces are left out.", "known_error": "It usually reads low, and it failed its check on films. For about 55 bulk oxide glasses at room temperature, it gave a median 0.8 of the measured value, and 0.65 to 1.1 for eight in ten. About a quarter of those were measured as diffusivities, which we multiplied by our own heat capacities. For 19 oxide and nitride films the median was 0.8 too, but that range was 0.5 to 1.6, and it predicted the changes between one laboratory's films no better than assuming none. In–Zn and In–Ga–Zn oxides read 0.45 to 0.75, and no oxide of Hf or Zr could be checked. Other temperatures are nearly unchecked, and the cold values can be much lower still, as Si₃N₄'s was at 100 K.", "at_300_k_w_per_m_k": 0.696, "along_x_y_and_z_at_300_k_w_per_m_k": [0.658, 0.708, 0.722], "by_temperature_w_per_m_k": {"100 K": 0.373, "150 K": 0.501, "200 K": 0.59, "250 K": 0.652, "300 K": 0.696, "400 K": 0.752, "500 K": 0.783, "600 K": 0.803}}, "dielectric_response": {"method": "Perturbation theory in r²SCAN+rVV10 by our DFT code, on a shifted 2×2×2 mesh, with the ions' part from the harmonic modes at Γ. One soft mode can dominate that part in a cell.", "known_error": "These weren't themselves checked against measurements. In 356 oxide cells both constants were a median 2% above those of a method in VASP, whose static constant erred by about 25% against measured oxides. That one was 1.6 to 1.8 times too high for five of nine films with much La or Zr, and only 0.4 to 0.6 of the four highest measured constants, those of Nb₂O₅, SrTa₂O₆, LaLuO₃ and a bismuth borate.", "electronic_dielectric_constant": 3.49, "static_dielectric_constant": 16.2, "mean_born_charges_e": {"Al": 2.67, "Ge": 3.27, "La": 4.05, "O": -2.1}}, "run_times": ["r²SCAN+rVV10 relaxation, perturbation theory with a field and Allen–Feldman sums in our DFT code (99 atoms): 558 s on 16 vCPUs (AMD EPYC)."]}